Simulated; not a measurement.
{"formula": "La6MgGa2", "space_group": "Immm", "property": "Bader charges", "method": {"name": "r²SCAN, with Bader's analysis of the density", "program": "our DFT code", "known_error": "In our tests on over 100 crystals, our DFT code's and VASP's mean charges of an element differed by 0.01 e in the median, and by about 0.3 e at most, in perchlorates, where our DFT code's match a calculation with all the electrons."}, "notes": ["Sites are numbered by element in the order of the structure's list, and are given only where an element's atoms differ by 0.05 e or more.", "A Bader charge is not an oxidation state: in a salt it's usually smaller, and in an alloy it also counts how the atoms share the space.", "Our own script averages the atoms' charges, and gives any maximum of the density on a bond between two like atoms of a non-metal or metalloid to those atoms.", "Electrons between the atoms, as in an electride, count as an atom's unless the density has a maximum there."], "caution": "The crystal's structure or ground state is in some doubt; see the notes after the results.", "values": {"mean_charges_e": {"La": 0.71, "Mg": -1.02, "Ga": -1.62}, "charges_of_unlike_sites_e": {"La1": 0.86, "La2": 0.51, "La3": 0.77, "Mg1": -0.81, "Mg2": -1.23, "Ga1": -1.68, "Ga2": -1.57}, "mean_basin_volumes_Å3": {"La": 33.1, "Mg": 36.4, "Ga": 31.3}}, "structure": {"cell": {"a": 10.436, "b": 10.347, "c": 11.035}, "sites": [["La", "8l", 0, 0.3005, 0.3258], ["La", "8m", 0.2011, 0, 0.2449], ["La", "8n", 0.1728, 0.2762, 0], ["Mg", "2a", 0, 0, 0], ["Mg", "2c", 0.5, 0.5, 0], ["Ga", "4e", 0.3438, 0, 0], ["Ga", "4j", 0.5, 0, 0.3821]], "relaxed_in": "r²SCAN", "starting_structure": "a calculated one from the Alexandria database"}, "ground_state": {"method": "r²SCAN", "program": "our DFT code", "energy_above_hull_meV_per_atom": 47, "magnetic_order": "ferromagnetic", "kind_of_order_is_decided_in_this_method": false}, "notes_on_the_results": {"notes": ["The remaining notes are on the crystal's structure and ground state.", "The magnetic order is undecided, since the lowest states are too close to rank with confidence. DFT often gives a metal weak moments that the real one lacks, so this one's may not be real."]}, "run_times": {"this_property": ["Our DFT code, r²SCAN single point with Bader charges (18 atoms, 192 k-points, spin-polarised): 2.8 min on 16 vCPUs (Intel Xeon)."]}}